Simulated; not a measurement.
{"title": "Selective deposition: binding and first reactions of Si(OH)(OtBu)₃ [tris(tert-butoxy)(hydroxy)silane] on bare W(110)", "notation": "A star marks what is bound to the surface. OH is hydroxo and OtBu is tert-butoxo.", "series": [{"series": "Selective deposition: Si(OH)(OtBu)₃ [tris(tert-butoxy)(hydroxy)silane] on each surface", "what_changes": "the surface"}, {"series": "Selective deposition: each precursor on bare W(110)", "what_changes": "the precursor"}], "method": {"slab": "The slab was cut from the bulk crystal, with 4 atomic layers. The lowest 2 are held at the bulk's places. For this record DFT relaxed all but the 32 held atoms of the slab's 64 (W₆₄), in a periodic cell of 10.95 by 10.95 Å at 109° (1.13 nm²) that is 30 Å high.", "dft": "Plane-wave PAW DFT, with a cutoff of 540 eV (around which the plane waves fade out), a 3×3 mesh of k-points centred on Γ, Gaussian smearing of 0.2 eV and a dipole correction. Each gas is one molecule in a box, at the same cutoff. Structures were converged on r²SCAN+rVV10's own forces, to 0.03 eV/Å unless a doubt says otherwise, by our optimiser, in which a learned potential only chooses the next point. Each energy is then a single point with a search for lower electronic states, magnetic ones included. The values in optB88-vdW, rev-vdW-DF2 and RPBE are such single points on r²SCAN+rVV10's structures, and not those methods' own minima or saddles. RPBE has no dispersion term, so can put a state that dispersion binds, as it does a large adsorbed molecule, far too high.", "search_for_poses": "Poses of the whole molecule were proposed by the learned potential PET-MAD-S 1.6.0 and another learned potential, from 240 starts and by brief heating. DFT relaxed 6 of the lowest. The bound state is the lowest that stayed whole, of those and of the reactions' own starts, and a lower one may exist.", "search_for_reactions": "The sorts of reaction were chosen by rule, from the molecule's groups and the face's sites. Each was searched with the potential PET-MAD (PET-MAD-S 1.6, learned from r²SCAN without spin), with D3(BJ) added, from many docked starts at a few sites of each kind and from the lowest poses, by climbing from half-made bonds and by driving them. DFT followed the likeliest paths of the likeliest sorts, going by their tops and by how firmly their products are held. A product is its own path's, and a lower one may lie at another site. A saddle has a negative curvature in DFT, and was followed down on both sides. No barrier was searched for between the gas, the bound state and a path's own start. A lower path, or another reaction altogether, may exist.", "warnings": "The optimiser's points go through the program's interface for dynamics, which can warn of a trajectory's energy whenever the search jumps to an unrelated structure. A real change of electronic state at a given structure shows against its single point, and is then listed as a doubt.", "states": "All of these are r²SCAN+rVV10's, unless a key names another method. An atom's number is its place in the cell, and a bonded neighbour is any atom within about 1.3 times the sum of the covalent radii, which at a saddle can be a mere contact. Energies count from the surface before the step, with any arriving gas far away. An imaginary wavenumber is from DFT's curvature along a direction that the optimiser's model gave, so its size is a lower limit. Where a molecule has no bound empty level, its LUMO is a state of its box. A d band's centre is taken from 10 eV below the Fermi level to 5 eV above. The dipole is the whole cell's, and is positive where its positive end is on top. Lists of vibrations hold the other atoms still, and so can give a smaller imaginary one. Positions are those of the molecule and the atoms that hold it, with the vacuum along +z."}, "known_errors": ["This method's transition states missed our check against measurements: r²SCAN+rVV10 put 18 of 19, mostly of small molecules on silicon and metals, lower against the gas than experiments do, and was off by 0.38 eV on average (76% of their mean size, or 3.7 decades in a rate at 250 °C), and rev-vdW-DF2 by 0.30 eV (59%). A second check judged r²SCAN+rVV10's mean errors by pass marks that we fixed beforehand. Its measurements are mostly of small molecules, and its desorptions mostly of weakly bound ones, near 200 K. The 55 free-energy barriers to desorption from metals were 22% off, mostly too high, which passes, but is no better than guessing one value for all (rev-vdW-DF2 was 30% off, mostly too low, and misses). Without Au and Ag r²SCAN+rVV10's error is 32%, which would miss. The 31 on bare oxides and graphite were 18% off, which passes (rev-vdW-DF2 was 29% off, and misses). The 20 prefactors of desorption were 1.5 decades off, mostly too high, which only just passes, but is no better than guessing one value for all. The 16 free-energy barriers to a first reaction on metals were 26% off, mostly too low, which misses (rev-vdW-DF2 was 26% off, mostly too low, and misses). The 14 free-energy barriers to a layer's decomposition on metals were 51% off, mostly too high, which misses, and is no better than guessing one value for all (rev-vdW-DF2 was 50% off, and misses). The worst was four times too high, in a perfect layer that left its fragments no free site, and 3 more layers gave no value. The 10 chances that a precursor reacts at a collision were 4.2 decades off, too high in 8, which misses, and is no better than guessing one value for all (rev-vdW-DF2 was 4.0 decades off, too high in 8, and misses). About half of those references are our estimates from the dose that saturates a face, whereas the calculation is for its best site. The 12 chances that H₂ or CH₄ reacts at a collision with a metal were 1.6 decades off, too high in 12, which passes (rev-vdW-DF2 was 1.0 decades off, too high in 10, and passes). The 43 full layers' densities were 27% off, which misses. On metals the outcome was right for 42 of 43 molecules that react on heating, and 18 of 27 that leave whole, which misses. Another 5 of its slowest cases hadn't ended. No rate was checked for a precursor of Mo, Ru or Hf, on a native oxide, or for any precursor on a layer.", "In r²SCAN+rVV10, 39 bound states moved by 0.02 eV on average (1% of the binding), and by 0.2 eV at most. The tops of 34 fastest reactions moved by 0.11 eV (11% of the barrier): four were lower by 0.1 to 0.5 eV, and three were higher, the worst by 0.8 and 1.2 eV. Once a slower reaction's top fell by 0.5 eV, which made it the fastest. Both searches share their potentials and their rules for sites, so they can miss the same path.", "Outside the rates, energies are electronic ones, extrapolated to no smearing, with no zero-point, thermal or entropy terms and no spin–orbit coupling. They hold for this slab and coverage, and the slab's size wasn't varied for this case.", "The face is one ideal slab, without steps, defects or impurities other than any that its description names, and it carries one such molecule in each cell.", "These are calculated steps on ideal slabs, and no forecast of whether or where a film grows, even where the methods agree. A rule that we built on such steps called 22 of 50 published cases of selective deposition rightly (44%), where always saying “no selectivity” gets 25."], "doubts": ["Some of these results are doubtful; see the notes after them."], "binding": {"value": {"quantity": "adsorption energy, which is negative where it binds. With its sign turned it's the barrier to desorption, if none lies in the way of adsorption", "eV": {"r²SCAN+rVV10": -2.05, "optB88-vdW": -1.61, "rev-vdW-DF2": -1.57, "RPBE": 1.51}, "agreement": "The slab's 3 methods with dispersion agree on the sign, and span 0.48 eV, or 23% of r²SCAN+rVV10's value. RPBE, without dispersion, has the opposite sign to r²SCAN+rVV10."}, "relaxed_poses_above_the_lowest_in_r²SCAN+rVV10_eV": "0.00 (it reacted), 0.46 (it reacted), 0.60, 0.78, 0.83, 1.07. These are the relaxations' own energies, before any search for a lower magnetic state.", "held_by": "2 bonds between its Si and the face's W and 4 bonds between its O and the face's W", "shortest_distances_Å": {"its Si to the face's W": 2.66, "its O to the face's W": 2.16}, "its_most_stretched_bond": "Si–O, by 22%", "states": {"the surface alone": {"bonded_neighbours_Å": {"W57": "10 W at 2.68 to 3.16", "W58": "10 W at 2.68 to 3.16"}, "bader_charges_e": {"W57": -0.06, "W58": -0.06}, "work_function_eV": 4.99, "d_band_centres_from_the_fermi_level_eV": {"W57": -0.2, "W58": -0.2}, "dipole_e_Å": 0.06}, "the free molecule": {"bonded_neighbours_Å": {"Si65": "O86 1.62, O72 1.62, O100 1.62, O66 1.64", "O66": "H67 0.96, Si65 1.64"}, "bader_charges_e": {"Si65": 3.33, "O66": -1.43}, "homo_lumo_gap_eV": {"r²SCAN+rVV10": 6.26}}, "the bound molecule": {"bonded_neighbours_Å": {"W57": "O66 2.16, 10 W at 2.68 to 3.19", "W58": "O66 2.29, Si65 2.66, 10 W at 2.71 to 3.24", "Si65": "O86 1.64, O72 1.72, O100 1.75, O66 1.99, W58 2.66, W54 2.70", "O66": "H67 0.97, Si65 1.99, W57 2.16, W58 2.29"}, "bader_charges_e": {"W57": 0.21, "W58": 0.15, "Si65": 2.31, "O66": -1.34, "sum over the atoms from the gas": -1.03}, "work_function_eV": 3.0, "dipole_e_Å": 1.3}}, "vibrations": {"method": "r²SCAN+rVV10, harmonic, with imaginary wavenumbers written as negative", "moving_atoms": "C12H28O4Si", "zero_point_energy_less_the_reactants_eV": -0.1, "wavenumbers_per_cm": [3683, 3172, 3150, 3135, 3117, 3110, 3109, 3107, 3106, 3104, 3099, 3099, 3082, 3076, 3066, 3051, 3047, 3043, 3041, 3039, 3033, 3026, 2999, 2976, 2952, 2851, 2744, 2723, 1516, 1506, 1505, 1495, 1493, 1487, 1483, 1481, 1477, 1473, 1470, 1465, 1461, 1460, 1455, 1445, 1429, 1420, 1403, 1403, 1389, 1378, 1376, 1366, 1354, 1329, 1323, 1256, 1252, 1247, 1246, 1243, 1236, 1190, 1165, 1157, 1050, 1048, 1040, 1038, 1034, 1016, 1000, 950, 950, 927, 924, 916, 912, 908, 901, 889, 873, 853, 821, 801, 789, 782, 662, 645, 573, 572, 537, 516, 495, 469, 456, 446, 434, 432, 413, 400, 393, 392, 391, 382, 357, 353, 346, 336, 320, 312, 301, 295, 281, 272, 258, 253, 241, 232, 212, 210, 205, 180, 159, 133, 131, 123, 111, 102, 95, 79, 74, 60, 55, 49, 45]}, "positions_Å": "W53 6.32 5.12 12.73; W54 5.49 7.75 12.78; W57 9.18 5.15 12.67; W58 8.20 7.76 12.71; Si65 6.95 7.03 14.94; O66 8.74 6.33 14.42; H67 9.53 6.60 14.91; C68 7.09 4.84 17.35; C69 6.43 4.34 16.07; C70 7.19 3.11 15.61; C71 4.97 4.01 16.28; O72 6.50 5.37 15.00; H73 7.01 4.04 18.10; H74 6.60 5.73 17.74; H75 8.14 5.06 17.18; H76 7.23 2.36 16.41; H77 6.64 2.60 14.78; H78 8.22 3.35 15.31; H79 4.51 3.68 15.34; H80 4.86 3.21 17.02; H81 4.41 4.89 16.63; C82 8.45 8.06 18.50; C83 8.51 8.39 17.01; C84 8.14 9.85 16.77; C85 9.92 8.13 16.50; O86 7.53 7.54 16.38; H87 7.45 8.22 18.90; H88 8.73 7.02 18.67; H89 9.15 8.70 19.05; H90 7.19 10.09 17.24; H91 8.07 10.06 15.70; H92 8.90 10.51 17.19; H93 10.63 8.73 17.06; H94 10.03 8.42 15.45; H95 10.21 7.08 16.64; C96 3.02 7.75 15.63; C97 4.40 8.27 15.98; C98 4.46 9.79 15.89; C99 4.75 7.82 17.39; O100 5.33 7.70 15.01; H101 2.61 8.28 14.74; H102 3.01 6.67 15.48; H103 2.29 8.01 16.41; H104 4.00 10.14 14.94; H105 3.86 10.23 16.69; H106 5.48 10.15 15.95; H107 5.72 8.20 17.69; H108 4.75 6.74 17.46; H109 3.98 8.20 18.07"}, "reactions": [{"sort": "scission of its Si–OtBu bond", "equation": "Si(OH)(OtBu)₃ → Si(OH)(OtBu)₂* + OtBu*", "reacting_bonds": {"where_the_path's_search_began": "over one W atom", "bonds_to_break": ["Si65–O72"], "pairs_that_the_search_drew_together": ["Si65–W52", "O72–W52"]}, "outcome": "One saddle was found on the path. The product has a lower form, which a learned potential found and DFT relaxed, and the way to it wasn't calculated. The reaction energy is that form's.", "doubts": ["Some of these results are doubtful; see the notes after them."], "values": [{"quantity": "barrier, from the bound molecule to the highest saddle", "eV": {"r²SCAN+rVV10": 0.19, "optB88-vdW": 0.06, "rev-vdW-DF2": 0.08, "RPBE": 0.11}, "agreement": "The slab's 3 methods with dispersion span 0.13 eV, or 68% of r²SCAN+rVV10's value."}, {"quantity": "energy of the highest saddle, from the reactants apart", "eV": {"r²SCAN+rVV10": -1.87, "optB88-vdW": -1.55, "rev-vdW-DF2": -1.49, "RPBE": 1.62}, "agreement": "The slab's 3 methods with dispersion agree on the sign, and span 0.38 eV, or 20% of r²SCAN+rVV10's value. RPBE, without dispersion, has the opposite sign to r²SCAN+rVV10."}, {"quantity": "reaction energy with all the products on the surface, from the reactants apart", "eV": {"r²SCAN+rVV10": -3.33, "optB88-vdW": -2.87, "rev-vdW-DF2": -2.8, "RPBE": 0.24}, "agreement": "The slab's 3 methods with dispersion agree on the sign, and span 0.53 eV, or 16% of r²SCAN+rVV10's value. RPBE, without dispersion, has the opposite sign to r²SCAN+rVV10."}], "states": [{"state": "the path's start", "is": "a minimum", "energy_eV": -2.05, "lengths_Å": {"Si65–O72": 1.75, "Si65–W52": 2.71, "O72–W52": 2.23}, "bonded_neighbours_Å": {"W52": "O72 2.23, Si65 2.71, 10 W at 2.71 to 3.22", "Si65": "O86 1.64, O100 1.73, O72 1.75, O66 2.00, W49 2.65, W52 2.71", "O72": "C69 1.46, Si65 1.75, W52 2.23"}, "bader_charges_e": {"W52": 0.32, "Si65": 2.31, "O72": -1.37, "sum over the atoms from the gas": -1.04}, "work_function_eV": 3.01, "dipole_e_Å": 1.29, "other_bonds_since_the_reactants": "W49–Si65, W49–O66, W61–O66 and W64–O100 formed"}, {"state": "the saddle", "is": "a saddle", "energy_eV": -1.87, "lengths_Å": {"Si65–O72": 1.96, "Si65–W52": 2.94, "O72–W52": 2.1}, "imaginary_wavenumber_per_cm": 91, "bonded_neighbours_Å": {"W52": "O72 2.10, 10 W at 2.73 to 3.23", "Si65": "O86 1.64, O100 1.74, O72 1.96, O66 1.97, W49 2.60", "O72": "C69 1.46, Si65 1.96, W52 2.10"}, "bader_charges_e": {"W52": 0.4, "Si65": 2.16, "O72": -1.28, "sum over the atoms from the gas": -1.08}, "work_function_eV": 3.22, "dipole_e_Å": 1.16, "other_bonds_since_the_reactants": "W49–Si65, W51–H74, W60–H104, W61–O66 and W64–O100 formed"}, {"state": "the path's end", "is": "a minimum", "energy_eV": -2.62, "lengths_Å": {"Si65–O72": 3.22, "Si65–W52": 3.43, "O72–W52": 1.88}, "bonded_neighbours_Å": {"W52": "O72 1.88, 10 W at 2.72 to 3.36", "Si65": "O86 1.64, O100 1.73, O66 1.75, W49 2.51", "O72": "C69 1.43, W52 1.88"}, "bader_charges_e": {"W52": 0.55, "Si65": 2.01, "O72": -1.13, "sum over the atoms from the gas": -1.11}, "work_function_eV": 3.28, "dipole_e_Å": 1.13, "other_bonds_since_the_reactants": "W49–Si65, W61–O66 and W64–O100 formed"}, {"state": "the settled product", "bonded_neighbours_Å": {"W52": "O72 2.17, 10 W at 2.68 to 3.19", "Si65": "O86 1.65, O100 1.74, O66 1.75, W49 2.51", "O72": "C69 1.50, W52 2.17, W56 2.20, W51 2.21"}, "bader_charges_e": {"W52": 0.25, "Si65": 1.99, "O72": -1.19}, "work_function_eV": 3.21, "dipole_e_Å": 1.17}], "vibrations_at_its_top": {"method": "r²SCAN+rVV10, harmonic, with imaginary wavenumbers written as negative", "moving_atoms": "C12H28O4SiW", "zero_point_energy_less_the_reactants_eV": -0.13, "wavenumbers_per_cm": [3740, 3180, 3160, 3127, 3122, 3117, 3110, 3107, 3106, 3105, 3104, 3096, 3083, 3078, 3063, 3052, 3049, 3048, 3039, 3039, 3037, 3023, 2999, 2956, 2955, 2844, 2725, 2660, 1526, 1508, 1504, 1496, 1489, 1487, 1484, 1477, 1475, 1472, 1470, 1467, 1459, 1457, 1454, 1439, 1429, 1418, 1401, 1401, 1389, 1376, 1374, 1361, 1351, 1315, 1313, 1255, 1253, 1246, 1239, 1236, 1229, 1190, 1160, 1153, 1051, 1042, 1040, 1037, 1020, 1010, 996, 950, 949, 926, 921, 912, 911, 907, 893, 881, 862, 849, 835, 808, 784, 758, 666, 616, 582, 560, 527, 496, 489, 472, 460, 445, 437, 429, 421, 408, 399, 385, 375, 367, 353, 346, 340, 335, 317, 300, 295, 290, 286, 270, 241, 238, 227, 220, 216, 203, 200, 180, 166, 153, 136, 125, 121, 116, 113, 104, 95, 80, 76, 65, 57, 50, 42, -107]}, "positions_Å": {"the saddle": "W49 3.69 5.19 12.67; W51 5.46 0.01 12.64; W52 4.58 2.60 12.82; W60 -0.92 2.57 12.65; W61 0.89 5.20 12.75; W64 1.81 2.52 12.72; Si65 3.07 4.01 14.91; O66 1.41 5.07 14.80; H67 1.57 5.99 15.06; C68 5.22 0.44 15.59; C69 5.28 1.93 15.91; C70 4.71 2.12 17.31; C71 6.71 2.45 15.87; O72 4.49 2.66 14.92; H73 5.63 -0.15 16.41; H74 5.91 0.19 14.74; H75 4.21 0.10 15.39; H76 5.30 1.52 18.00; H77 4.75 3.16 17.62; H78 3.68 1.78 17.36; H79 6.74 3.53 15.93; H80 7.29 2.01 16.69; H81 7.22 2.13 14.94; C82 3.62 5.66 18.50; C83 3.87 5.81 17.01; C84 3.08 7.02 16.49; C85 5.35 6.00 16.72; O86 3.43 4.58 16.41; H87 2.56 5.50 18.70; H88 4.17 4.81 18.90; H89 3.94 6.55 19.03; H90 2.02 6.93 16.72; H91 3.23 7.15 15.41; H92 3.45 7.93 16.98; H93 5.71 6.94 17.15; H94 5.54 6.03 15.65; H95 5.93 5.19 17.16; C96 1.11 0.81 16.20; C97 0.92 2.30 15.99; C98 -0.47 2.60 15.47; C99 1.10 3.07 17.29; O100 1.93 2.70 14.97; H101 1.04 0.27 15.25; H102 2.09 0.59 16.63; H103 0.34 0.43 16.87; H104 -0.74 1.86 14.67; H105 -1.21 2.39 16.25; H106 -0.58 3.64 15.16; H107 0.90 4.13 17.14; H108 2.10 2.96 17.70; H109 0.38 2.67 18.01", "the settled product": "W49 3.67 5.15 12.69; W51 5.47 -0.02 12.68; W52 4.55 2.62 12.70; W56 7.31 2.57 12.66; W61 0.87 5.21 12.70; W64 1.85 2.55 12.74; Si65 2.56 4.50 14.84; O66 0.98 5.23 14.97; H67 1.00 6.19 15.12; C68 7.15 0.56 15.85; C69 6.06 1.57 15.57; C70 4.73 1.13 16.12; C71 6.43 2.96 16.03; O72 5.90 1.64 14.08; H73 7.37 0.54 16.92; H74 8.08 0.84 15.32; H75 6.86 -0.44 15.53; H76 4.79 1.04 17.21; H77 3.95 1.86 15.87; H78 4.44 0.16 15.70; H79 5.65 3.67 15.76; H80 6.55 2.97 17.12; H81 7.37 3.29 15.57; C82 3.77 5.47 18.50; C83 3.70 5.92 17.04; C84 2.67 7.04 16.89; C85 5.06 6.40 16.57; O86 3.30 4.75 16.29; H87 2.78 5.16 18.86; H88 4.45 4.63 18.59; H89 4.13 6.28 19.13; H90 1.67 6.71 17.19; H91 2.63 7.40 15.85; H92 2.95 7.89 17.51; H93 5.35 7.31 17.11; H94 5.03 6.63 15.50; H95 5.82 5.64 16.74; C96 1.23 0.86 16.13; C97 0.98 2.36 16.04; C98 -0.45 2.62 15.62; C99 1.25 3.01 17.38; O100 1.92 2.90 15.00; H101 2.20 0.64 16.57; H102 0.45 0.40 16.74; H103 1.19 0.40 15.13; H104 -0.71 1.96 14.76; H105 -1.13 2.30 16.41; H106 -0.63 3.67 15.40; H107 1.00 4.07 17.38; H108 2.30 2.89 17.67; H109 0.63 2.51 18.13"}, "notes_on_the_results": {"doubts": ["In the saddle the molecule comes within 2.5 Å of its periodic image, so the values are those of a crowded layer."]}}, {"sort": "scission of its Si–OH bond", "equation": "Si(OH)(OtBu)₃ → Si(OtBu)₃* + OH*", "reacting_bonds": {"where_the_path's_search_began": "with only the ligand brought to a W atom bonded to ten W", "bonds_to_break": ["Si65–O66"], "pairs_that_the_search_drew_together": ["O66–W57"]}, "outcome": "Two saddles were found on the path.", "doubts": ["Some of these results are doubtful; see the notes after them."], "values": [{"quantity": "barrier, from the bound molecule to the highest saddle", "eV": {"r²SCAN+rVV10": 0.09, "optB88-vdW": 0.03, "rev-vdW-DF2": 0.06, "RPBE": 0.05}, "agreement": "The slab's 3 methods with dispersion span 0.06 eV, about a value near zero."}, {"quantity": "energy of the highest saddle, from the reactants apart", "eV": {"r²SCAN+rVV10": -1.96, "optB88-vdW": -1.58, "rev-vdW-DF2": -1.51, "RPBE": 1.56}, "agreement": "The slab's 3 methods with dispersion agree on the sign, and span 0.45 eV, or 23% of r²SCAN+rVV10's value. RPBE, without dispersion, has the opposite sign to r²SCAN+rVV10."}, {"quantity": "largest rise to a saddle on the path itself, between the two states that give it in r²SCAN+rVV10", "definition": "The energy of saddle 2 less that of intermediate 1. It's the path's largest rise from a minimum to a later saddle.", "eV": {"r²SCAN+rVV10": 0.17, "optB88-vdW": 0.18, "rev-vdW-DF2": 0.19, "RPBE": 0.14}, "agreement": "The slab's 3 methods with dispersion span 0.02 eV, or 12% of r²SCAN+rVV10's value."}, {"quantity": "reaction energy with all the products on the surface, from the reactants apart", "eV": {"r²SCAN+rVV10": -2.61, "optB88-vdW": -2.2, "rev-vdW-DF2": -2.13, "RPBE": 0.95}, "agreement": "The slab's 3 methods with dispersion agree on the sign, and span 0.48 eV, or 18% of r²SCAN+rVV10's value. RPBE, without dispersion, has the opposite sign to r²SCAN+rVV10."}], "notes": ["In the potential, 7 of the 19 paths that were found reached the product with no saddle."], "states": [{"state": "saddle 1", "is": "a saddle", "energy_eV": -1.96, "lengths_Å": {"Si65–O66": 2.48, "O66–W57": 2.1}, "imaginary_wavenumber_per_cm": 88, "bonded_neighbours_Å": {"W57": "O66 2.10, 10 W at 2.67 to 3.20", "Si65": "O86 1.64, O100 1.70, O72 1.72, W58 2.63, W54 2.72", "O66": "H67 0.97, W57 2.10, W58 2.20"}, "bader_charges_e": {"W57": 0.25, "Si65": 2.17, "O66": -1.25, "sum over the atoms from the gas": -1.12}, "work_function_eV": 3.02, "dipole_e_Å": 1.29, "other_bonds_since_the_reactants": "W53–O72, W54–Si65, W54–O100, W58–Si65 and W58–O66 formed"}, {"state": "the path's end", "is": "a minimum", "energy_eV": -2.61, "lengths_Å": {"Si65–O66": 3.77, "O66–W57": 2.24}, "bonded_neighbours_Å": {"W57": "O66 2.24, 10 W at 2.67 to 3.18", "Si65": "O86 1.66, O100 1.74, O72 1.75, W58 2.51", "O66": "H67 0.96, W61 2.10, W62 2.24, W57 2.24"}, "bader_charges_e": {"W57": 0.2, "Si65": 2.0, "O66": -1.29, "sum over the atoms from the gas": -1.3}, "work_function_eV": 2.99, "dipole_e_Å": 1.31, "other_bonds_since_the_reactants": "W53–O72, W54–O100, W58–Si65, W61–O66 and W62–O66 formed"}], "notes_on_the_results": {"doubts": ["In saddle 1 the molecule comes within 2.5 Å of its periodic image, so the values are those of a crowded layer.", "At saddle 2 none of the step's own bonds is clearly forming or breaking: each is either well beyond a bond's length or little changed by the unstable mode, in which O66 moves most. So it's either a very loose saddle or that of another motion on the way, such as a group's turning. Values that rest on it are this path's, and a better path may lie lower."]}}, {"sort": "scission of one of its C–H bonds", "equation": "Si(OH)(OtBu)₃ → C₁₂H₂₇O₄Si* + H*, by C–H scission", "reacting_bonds": {"where_the_path's_search_began": "at a C bonded to one C and three H, over one W atom", "bonds_to_break": ["C96–H101"], "pairs_that_the_search_drew_together": ["H101–W50", "C96–W50"]}, "outcome": "One saddle was found on the path.", "doubts": ["Some of these results are doubtful; see the notes after them."], "values": [{"quantity": "barrier, from the bound molecule to the highest saddle", "eV": {"r²SCAN+rVV10": 0.49, "optB88-vdW": 0.53, "rev-vdW-DF2": 0.46, "RPBE": 0.52}, "agreement": "The slab's 3 methods with dispersion span 0.07 eV, or 14% of r²SCAN+rVV10's value."}, {"quantity": "energy of the highest saddle, from the reactants apart", "eV": {"r²SCAN+rVV10": -1.57, "optB88-vdW": -1.09, "rev-vdW-DF2": -1.11, "RPBE": 2.03}, "agreement": "The slab's 3 methods with dispersion agree on the sign, and span 0.48 eV, or 31% of r²SCAN+rVV10's value. RPBE, without dispersion, has the opposite sign to r²SCAN+rVV10."}, {"quantity": "reaction energy with all the products on the surface, from the reactants apart", "eV": {"r²SCAN+rVV10": -2.7, "optB88-vdW": -2.05, "rev-vdW-DF2": -2.09, "RPBE": 1.2}, "agreement": "The slab's 3 methods with dispersion agree on the sign, and span 0.65 eV, or 24% of r²SCAN+rVV10's value. RPBE, without dispersion, has the opposite sign to r²SCAN+rVV10."}], "states": [{"state": "the saddle", "is": "a saddle", "energy_eV": -1.57, "lengths_Å": {"C96–H101": 1.47, "H101–W50": 1.83, "C96–W50": 2.42}, "imaginary_wavenumber_per_cm": 1166, "bonded_neighbours_Å": {"W50": "H101 1.83, C96 2.42, 10 W at 2.73 to 3.17", "C96": "H103 1.09, H102 1.09, C97 1.52, W50 2.42", "H101": "W50 1.83"}, "bader_charges_e": {"W50": 0.24, "C96": -0.24, "H101": -0.14, "sum over the atoms from the gas": -1.33}, "work_function_eV": 3.04, "dipole_e_Å": 1.27, "other_bonds_since_the_reactants": "W53–O72, W54–Si65, W54–O100, W57–O66, W58–Si65 and W58–O66 formed"}, {"state": "the path's end", "is": "a minimum", "energy_eV": -2.7, "lengths_Å": {"C96–H101": 2.85, "H101–W50": 1.97, "C96–W50": 2.24}, "bonded_neighbours_Å": {"W50": "H101 1.97, C96 2.24, 10 W at 2.67 to 3.23", "C96": "H103 1.10, H102 1.14, C97 1.54, W50 2.24, W49 2.60", "H101": "W51 1.88, W50 1.97, W55 2.04"}, "bader_charges_e": {"W50": 0.41, "C96": -0.38, "H101": -0.5, "sum over the atoms from the gas": -1.9}, "work_function_eV": 3.22, "dipole_e_Å": 1.16, "other_bonds_since_the_reactants": "W49–C96, W49–H102, W51–H101, W53–O72, W54–Si65, W54–O100, W55–H101, W57–O66 and 2 more formed"}], "notes_on_the_results": {"doubts": ["In the saddle the molecule comes within 2.6 Å of its periodic image, so the values are those of a crowded layer."]}}], "other_sorts_that_were_searched": [{"sort": "scission of its O–H bond", "equation": "Si(OH)(OtBu)₃ → C₁₂H₂₇O₄Si* + H*, by O–H scission", "outcome": "The potential ranked it behind those above, so DFT didn't follow it."}], "rates": {"about": "Rates are by transition-state theory, from each named method's energies on r²SCAN+rVV10's structures, with a value for each temperature. The spread is the range of the methods' logarithms. rev-vdW-DF2 and optB88-vdW are close kin, so their agreement shows little. Gases are ideal, with their translation, rigid rotation, symmetry number and spin. Calculated vibrations are r²SCAN+rVV10's harmonic ones, of the whole molecule and of the surface's light atoms that it engages. A small imaginary one counts as real, and any under 50 cm⁻¹ is raised to that. Estimated vibrations come from a rule of ours, which turns a gas's rigid motions into soft vibrations and is fitted to calculated ones, so their prefactors are only typical ones. On 919 calculated states, most of them outside that fit, it misses the free energy's thermal part by 12% on average (about 13-fold in a rate at 280 °C), and by far more with bulky ligands, so it's shifted to match a like calculated state where there is one. Every site is taken to cover 0.2 nm², to match the calculated one, to ignore its neighbours and to trap each molecule that strikes it while it's empty. Desorption follows from that by detailed balance. “At once” marks a constant over kT/h, about 10¹³ s⁻¹, where this theory fails and no spread is given. A reaction's rate is how fast an unreacted site is converted for good, if that were its only reaction. A product can fall back until its by-product leaves, or until a further step uses it up, which is assumed to take a second. Only the time that a site spends unreacted is counted, so a rate can exceed that step's. An H atom that splits off an arriving molecule on a metal is assumed not to return. The rate includes the wait for a molecule, so it can't exceed the collisions, and methods that all reach that limit may still differ on the barrier. Tunnelling, other conformers and a weakly bound molecule's free gliding are left out, so the spread isn't the whole error. These are single steps on an ideal face, and not rates of growth.", "celsius": [150, 250, 350, 450], "gas_pressure_Pa": 10, "log10_collisions_with_a_site_per_second": [4.2, 4.2, 4.1, 4.1], "the_whole_molecule": {"vibrations": "calculated", "entropy_of_adsorption_J_per_mol_K_at_250_C_and_1_bar": -249, "desorption": {"log10_prefactor_per_second_at_250_C": 20.9, "arrhenius_activation_energy_eV_at_250_C": {"r²SCAN+rVV10": 2.09, "rev-vdW-DF2": 1.61, "optB88-vdW": 1.65}, "log10_rate_constant_per_second": {"r²SCAN+rVV10": [-3.9, 0.8, 4.0, 6.3], "rev-vdW-DF2": [1.8, 5.5, 7.9, 9.7], "optB88-vdW": [1.3, 5.1, 7.6, 9.4], "spread": [5.7, 4.7, 3.9, 3.4]}}, "log10_share_of_sites_taken_if_it_did_not_react": {"r²SCAN+rVV10": [0.0, 0.0, -0.3, -2.3], "rev-vdW-DF2": [0.0, -1.3, -3.8, -5.6], "optB88-vdW": [0.0, -1.0, -3.5, -5.3], "spread": [0.0, 1.3, 3.5, 3.3]}}, "reactions": [{"equation": "Si(OH)(OtBu)₃ → Si(OH)(OtBu)₂* + OtBu*", "vibrations": "calculated and estimated", "over_its_transition_state_from_the_bound_molecule": {"log10_prefactor_per_second_at_250_C": 12.8, "arrhenius_activation_energy_eV_at_250_C": {"r²SCAN+rVV10": 0.18, "rev-vdW-DF2": 0.07, "optB88-vdW": 0.05}, "log10_rate_constant_per_second": {"r²SCAN+rVV10": [10.7, 11.1, 11.3, 11.5], "rev-vdW-DF2": [11.9, 12.1, 12.2, 12.3], "optB88-vdW": [12.1, 12.3, 12.3, 12.4], "spread": [1.4, 1.2, 1.0, 0.9]}}, "log10_reverse_rate_constant_per_second": {"r²SCAN+rVV10": [-4.9, -1.6, 0.7, 2.3], "rev-vdW-DF2": [-3.1, -0.1, 1.9, 3.4], "optB88-vdW": [-3.1, -0.2, 1.9, 3.3], "spread": [1.8, 1.5, 1.2, 1.1]}, "log10_chance_that_a_colliding_molecule_reacts_before_it_leaves": {"r²SCAN+rVV10": [0.0, 0.0, 0.0, 0.0], "rev-vdW-DF2": [0.0, 0.0, 0.0, -0.9], "optB88-vdW": [0.0, 0.0, 0.0, -0.5], "spread": [0.0, 0.0, 0.0, 0.9]}, "log10_rate_per_site_per_second_if_it_were_the_only_reaction": {"r²SCAN+rVV10": [4.2, 4.2, 4.1, 4.1], "rev-vdW-DF2": [4.2, 4.2, 4.1, 3.2], "optB88-vdW": [4.2, 4.2, 4.1, 3.6], "spread": [0.0, 0.0, 0.0, 0.9]}}, {"equation": "Si(OH)(OtBu)₃ → Si(OtBu)₃* + OH*", "note": "By r²SCAN+rVV10 at 450 °C its product mostly falls back, so its rate rests on the assumed further step, and would be higher if that is quicker, as when its parts move apart on the metal or one of them desorbs.", "vibrations": "calculated", "over_its_transition_state_from_the_bound_molecule": {"log10_prefactor_per_second_at_250_C": 12.8, "log10_rate_constant_per_second": {"r²SCAN+rVV10": [11.7, 11.9, 12.0, 12.1], "rev-vdW-DF2": [12.0, 12.1, 12.2, 12.3], "optB88-vdW": [12.4, 12.4, 12.5, 12.5], "spread": [0.7, 0.5, 0.5, 0.4]}}, "log10_rate_per_site_per_second_if_it_were_the_only_reaction": {"r²SCAN+rVV10": [4.2, 4.1, 4.0, 2.0], "rev-vdW-DF2": [4.2, 4.0, 1.0, -1.4], "optB88-vdW": [4.2, 4.1, 1.6, -0.9], "spread": [0.0, 0.1, 3.0, 3.4]}}, {"equation": "Si(OH)(OtBu)₃ → C₁₂H₂₇O₄Si* + H*, by C–H scission", "note": "By r²SCAN+rVV10 at 450 °C its H could return within a second, so its rate holds only if that H is carried off.", "vibrations": "calculated and estimated", "over_its_transition_state_from_the_bound_molecule": {"log10_prefactor_per_second_at_250_C": 12.8, "arrhenius_activation_energy_eV_at_250_C": {"r²SCAN+rVV10": 0.43, "rev-vdW-DF2": 0.4, "optB88-vdW": 0.47}, "log10_rate_constant_per_second": {"r²SCAN+rVV10": [7.6, 8.6, 9.3, 9.7], "rev-vdW-DF2": [7.9, 8.9, 9.5, 9.9], "optB88-vdW": [7.1, 8.2, 8.9, 9.5], "spread": [0.8, 0.7, 0.6, 0.4]}}, "log10_reverse_rate_constant_per_second": {"r²SCAN+rVV10": [-1.0, 1.6, 3.4, 4.6], "rev-vdW-DF2": [0.9, 3.1, 4.6, 5.7], "optB88-vdW": [1.0, 3.2, 4.7, 5.8], "spread": [2.0, 1.6, 1.3, 1.2]}, "log10_chance_that_a_colliding_molecule_reacts_before_it_leaves": {"r²SCAN+rVV10": [0.0, 0.0, 0.0, 0.0], "rev-vdW-DF2": [0.0, 0.0, 0.0, -0.2], "optB88-vdW": [0.0, 0.0, 0.0, -0.3], "spread": [0.0, 0.0, 0.0, 0.3]}, "log10_rate_per_site_per_second_if_it_were_the_only_reaction": {"r²SCAN+rVV10": [4.2, 4.2, 4.1, 4.1], "rev-vdW-DF2": [4.2, 4.2, 4.1, 3.9], "optB88-vdW": [4.2, 4.2, 4.1, 3.8], "spread": [0.0, 0.0, 0.0, 0.3]}}]}, "notes_on_the_results": {"doubts": ["The bound molecule comes within 2.5 Å of its periodic image, so its energy includes that contact.", "The bound molecule has a bond far longer than in the gas (Si–O, by 22%), so it's only loosely called whole."]}, "run_times": ["placing of the adsorbate's starts, by geometry alone: 11 s on 4 vCPUs (Intel Xeon).", "relaxations with a learned potential, and not DFT, 2 runs (109 atoms): 1 to 53 s each on one shared H100.", "anneals by molecular dynamics, and relaxations with a learned potential, and not DFT, 4 runs (109 atoms): 40 to 61 s each on one shared H100.", "search for poses with the learned potential PET-MAD-S 1.6.0 and D3 (109 atoms): 1,924 s on 16 vCPUs (AMD EPYC).", "r²SCAN+rVV10 relaxation, with the learned potential PET-MAD choosing the steps, 10 runs (64 to 109 atoms): 113 to 1,206 s each on 16 vCPUs (AMD EPYC, Intel Xeon).", "r²SCAN+rVV10 single point, with a search for lower electronic states, 16 runs (64 to 109 atoms): 609 to 2,803 s each on 16 vCPUs (AMD EPYC, Intel Xeon).", "r²SCAN+rVV10 relaxation of a molecule in the DFT code, with the learned potential PET-MAD choosing the steps (45 atoms): 44 s on 16 vCPUs (AMD EPYC).", "r²SCAN+rVV10 single point of a molecule in the DFT code, with a search for lower electronic states (45 atoms): 35 s on 16 vCPUs (AMD EPYC).", "search for the step's paths with the learned potential PET-MAD and D3(BJ), 4 runs (109 atoms): 3,127 to 4,792 s each on 16 vCPUs (AMD EPYC).", "r²SCAN+rVV10 search for saddles and their ends in the DFT code, with the learned potential PET-MAD choosing the steps, 3 runs (109 atoms): 3,174 to 8,399 s each on 32 vCPUs (AMD EPYC, Intel Xeon).", "rev-vdW-DF2 single point of a molecule in the DFT code, with a search for lower electronic states (45 atoms): 49 s on 16 vCPUs (Intel Xeon).", "optB88-vdW single point of a molecule in the DFT code, with a search for lower electronic states (45 atoms): 41 s on 16 vCPUs (Intel Xeon).", "RPBE single point of a molecule in the DFT code, with a search for lower electronic states (45 atoms): 22 s on 16 vCPUs (AMD EPYC).", "rev-vdW-DF2 single point, with a search for lower electronic states, 2 runs (64 to 109 atoms): 283 to 385 s each on 16 vCPUs (AMD EPYC).", "optB88-vdW single point, with a search for lower electronic states, 2 runs (64 to 109 atoms): 360 to 513 s each on 16 vCPUs (AMD EPYC, Intel Xeon).", "RPBE single point, with a search for lower electronic states, 2 runs (64 to 109 atoms): 290 to 1,153 s each on 16 vCPUs (AMD EPYC, Intel Xeon).", "rev-vdW-DF2 single points on 5 structures in the DFT code, with a search for lower electronic states (109 atoms): 8,265 s on 16 vCPUs (Intel Xeon).", "optB88-vdW single points on 5 structures in the DFT code, with a search for lower electronic states (109 atoms): 6,429 s on 16 vCPUs (Intel Xeon).", "RPBE single points on 5 structures in the DFT code, with a search for lower electronic states (109 atoms): 6,187 s on 16 vCPUs (Intel Xeon).", "rev-vdW-DF2 single points on 3 structures in the DFT code, with a search for lower electronic states, 2 runs (109 atoms): 1,144 to 1,559 s each on 16 vCPUs (AMD EPYC).", "optB88-vdW single points on 3 structures in the DFT code, with a search for lower electronic states, 2 runs (109 atoms): 1,139 to 1,502 s each on 16 vCPUs (AMD EPYC).", "RPBE single points on 3 structures in the DFT code, with a search for lower electronic states, 2 runs (109 atoms): 1,088 to 2,584 s each on 16 vCPUs (AMD EPYC, Intel Xeon).", "r²SCAN+rVV10 force constants by finite differences in the DFT code, 19 runs (45 to 109 atoms): 463 to 14,620 s each on 16 vCPUs (AMD EPYC, Intel Xeon)."]}